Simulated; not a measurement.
{"formula": "Hg2SnS2Br2", "space_group": "P2_1/c", "property": "spin–orbit splittings at the band edges", "method": {"name": "r²SCAN with spin–orbit coupling", "program": "dft", "known_error": "In our tests on 11 semiconductors with no atom heavier than tellurium, r²SCAN's split-off energies were typically 5% under the measured ones (in Carrier and Wei, arXiv:cond-mat/0403409), while its gaps are usually too narrow, and its spin splittings have had only one test against measurement (Sakano et al., arXiv:1205.3005)."}, "notes": ["The bands, and so the gap, were made self-consistent with spin–orbit coupling, with no atom moved.", "The crystal has an inversion, which with time reversal keeps every level twofold, so no band's spins are split.", "Coordinates of k are in the reciprocal axes of the conventional cell.", "The remaining notes are on the crystal's structure and ground state.", "The gap in r²SCAN+rVV10 is typically 20 to 30% too narrow, by our tests."], "caution": "The crystal's structure or ground state is in some doubt; see the notes after the results.", "values": {"r²SCAN_gap_without_the_coupling_eV": 2.12, "r²SCAN_gap_with_the_coupling_eV": 2.1, "valence_top_at": "near k = (0.5, 0.29, 0)", "conduction_bottom_at": "near k = (0, 0.25, 0.01)", "valence_spin_splitting_meV": 0, "valence_spin_splitting_coefficient_α_eV_Å": 0, "conduction_spin_splitting_meV": 0, "conduction_spin_splitting_coefficient_α_eV_Å": 0}, "structure": {"cell": {"a": 9.296, "b": 8.065, "c": 12.506, "beta": 123.79}, "sites": [["Hg", "4e", 0.0845, 0.1806, 0.1249], ["Hg", "4e", 0.2643, 0.0567, 0.8898], ["Sn", "4e", 0.3555, 0.5859, 0.0791], ["S", "4e", 0.2027, 0.5844, 0.5254], ["S", "4e", 0.3543, 0.1889, 0.7678], ["Br", "4e", 0.0535, 0.1084, 0.3795], ["Br", "4e", 0.3956, 0.6744, 0.8786]], "relaxed_in": "r²SCAN+rVV10", "starting_structure": "a calculated one from the Materials Project"}, "ground_state": {"method": "r²SCAN+rVV10", "program": "dft", "energy_above_hull_meV_per_atom": 8, "magnetic_order": "none"}, "notes_on_the_results": {"notes": ["Without the coupling, neither edge is a threefold level that lies clear of the other bands, so no split-off energy is given.", "The remaining notes are on the crystal's structure and ground state.", "Learned potentials relaxed some other structures of this formula and put them higher, and DFT didn't calculate them, so one may still be lower."]}, "run_times": {"this_property": ["r²SCAN single point (28 atoms, 18 k-points): 23 s on 4 vCPUs (Intel Xeon).", "r²SCAN single point (28 atoms, 54 k-points): 14 s on 16 vCPUs (AMD EPYC).", "r²SCAN single point with band energies, 3 runs (28 atoms, 18 k-points): from 20 s (bands at 31 k-points) to 31 s (bands at 61 k-points) on 16 vCPUs (AMD EPYC), summing to 74 s.", "r²SCAN+SOC single point with band energies (28 atoms, 18 k-points, with a search for the band edges over many further k-points): 42 s on 16 vCPUs (AMD EPYC).", "Together these used 36 vCPU-minutes."]}}